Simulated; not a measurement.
{"formula": "SrPdIn4", "space_group": "Cmcm", "property": "plasma frequency and Fermi velocity", "method": {"name": "r²SCAN", "program": "The DFT code and BoltzTraP2 26.3.1", "known_error": "In our tests on 28 metals, its plasma frequencies missed the measured ones by 13% in the median and were mostly too high, most of all in the magnets Fe and FeSn, at 1.7 and 2.6 times the measured."}, "notes": ["BoltzTraP2 interpolated the bands from 855 irreducible k-points. The sums over the Fermi surface are at 300 K, without spin–orbit coupling. The plasma frequency is Drude's, unscreened. All electrons are taken to have one mean free path λ, which isn't calculated. Correlations that make electrons heavier are left out."], "values": {"plasma_frequency_eV": 4.97, "rms_fermi_velocity_1e5_m_per_s": 8.12, "resistivity_times_mean_free_path_1e-16_ohm_m2": 17.3, "lowest_plasma_frequency_eV": 4.17, "highest_plasma_frequency_eV": 5.77, "resistivity_times_mean_free_path_along_best_axis_1e-16_ohm_m2": 13.1, "resistivity_times_mean_free_path_along_worst_axis_1e-16_ohm_m2": 22.2}, "structure": {"cell": {"a": 4.583, "b": 17.196, "c": 7.516}, "sites": [["Sr", "4c", 0, 0.3766, 0.25], ["Pd", "4c", 0, 0.7251, 0.25], ["In", "4a", 0, 0, 0], ["In", "4c", 0, 0.5697, 0.25], ["In", "8f", 0, 0.1851, 0.0511]], "relaxed_in": "r²SCAN", "starting_structure": "a calculated one from the Materials Project"}, "ground_state": {"method": "r²SCAN", "program": "dft", "energy_above_hull_meV_per_atom": 2, "magnetic_order": "none"}, "notes_on_the_results": {"notes": ["The plasma frequency is 5.77 eV along a, 4.85 along c and 4.17 along b, with a root mean square of 4.97.", "The resistivity times λ is 13.1 × 10⁻¹⁶ Ω m² along a, 19.0 along c and 22.2 along b, with a harmonic mean of 17.3."]}, "run_times": {"this_property": ["r²SCAN single point with band energies, 7 runs (12 atoms, 162 k-points): from 11 s (bands at 56 k-points) to 56 s (bands at 320 k-points) on 16 vCPUs, summing to 3.1 min.", "BoltzTraP2, band interpolation and Boltzmann transport, 4 runs (12 atoms, 6 bands): from 7 s (136 irreducible k-points) to 14 s (855 irreducible k-points) on 4 vCPUs (AMD EPYC), summing to 42 s.", "Together these used 53 vCPU-minutes."]}}